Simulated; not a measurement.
{"material": "amorphous Al₀.₉Ti₀.₁O₁.₅₅ on 4H-SiC", "family": "amorphous insulators on GaN and silicon carbide", "design": {"channel": "4H-SiC", "host": "Al", "guest": "Ti", "share": 0.1, "nitrogen": 0}, "what": "one cell of amorphous Al₀.₉Ti₀.₁O₁.₅₅", "formula": "Al44Ti5O76", "method": "Quenched from the melt with the learned potential PET-MAD, which also gave the vibrations, and relaxed with its cell in r²SCAN (our DFT code). The gap with vibrations is from one snapshot, so its difference from the gap at rest is noisy. A gap is at Γ. It passes over one filled level for every 20 anions, and up to as many empty ones that are spread over fewer than ten atoms. The number of empty levels that are passed over is 4 in r²SCAN, 4 in HSE06, and in dielectric-dependent PBE0 2 at rest and 4 in the snapshot. So those four gaps may not all end on the same level. With 2 empty levels passed over in each, and the same filled ones, the gaps would be 3.69, 5.04, 6.76 and 6.43 eV. Our DFT code is version 0.2.0, and VASP is version 6.6.1, in our patched build r10. PET-MAD gives forces in two ways, as the gradient of its energy and by a quicker direct prediction, which needn't agree with it. This cell was quenched with the gradient, and the glasses in the method's own check against measurements with the direct forces. The optical permittivity is from r²SCAN in VASP.", "check_against_measurements": {"summary": "Barriers for holes were compared with 18 photoemission values from three groups, mostly of simple oxides on GaN. A change of insulator within one group's values was 0.63 eV off, against 1.03 eV for predicting no change, but among the metal oxides alone it was hardly better than predicting no change. Barriers for electrons failed the same check (1.6 eV off, no better than no change), and oxynitrides, the interface's own dipole and the other properties are unchecked.", "properties": {"barrier for holes": {"bar": "missed, with an error in a change of 0.63 eV, where 0.5 was allowed and predicting no change gives 1.03", "least_change_taken_as_resolved": "0.65 eV"}}, "failed": {"barrier for electrons": "an error in a change of 1.63 eV, against a bar of 0.50 and 1.60 for predicting no change"}}, "known_limit": "Against 12 measured cases on GaN and SiC, ten of this method's conduction edges were within about 0.8 eV, as often high as low. MgO's was about 3 eV too low, and that of an oxide of Al and Ti 1.5 eV too high. So a change in the barrier for electrons between insulators was no better than predicting none.", "caveats": ["By our own rule, a cell is partly crystallised if its cations' strongest Bragg peak is over half a perfect crystal's. Glassy ones have 0.15 to 0.4 of it, and some lie between.", "The hybrid's gaps of these glasses can miss those of real films by about 2 eV either way. Silica's is 9.9 eV against a measured 8.9 (Afanas'ev and Stesmans, 2000), and MgO's barriers on GaN are 2.3 eV for holes and 0.1 for electrons, against a measured 1.2 and 2.8 (Supardan and colleagues, 2019)."], "quench_ps": 13.8, "partly_crystallised": false, "density_g_cm3": 3.057, "optical_permittivity_zz": 2.93, "gap_ev": {"r2scan": 3.798, "hse06": 5.134, "dielectric_dependent_pbe0": 6.761, "dielectric_dependent_pbe0_with_vibrations": 6.601}, "cations": {"Al": {"anions_around": 4.455, "median_bond_angstrom": 1.802}, "Ti": {"anions_around": 5.2, "median_bond_angstrom": 1.942}}, "largest_force_left_ev_angstrom": 0.039, "structure_from_learned_potential": {"lattice_angstrom": [[11.327, 0.0, 0.0], [0.0, 11.327, 0.0], [0.0, 0.0, 11.327]], "sites_fractional": [["O", 0.6139, 0.3953, 0.577], ["O", 0.1065, 0.0574, 0.3234], ["O", 0.4214, 0.5976, 0.9978], ["O", 0.4788, 0.229, 0.7366], ["Al", 0.1281, 0.5813, 0.472], ["O", 0.912, 0.2847, 0.8517], ["Al", 0.951, 0.263, 0.7061], ["O", 0.6643, 0.8034, 0.6137], ["Al", 0.455, 0.3438, 0.1673], ["O", 0.8823, 0.641, 0.7902], ["O", 0.684, 0.0469, 0.2604], ["O", 0.7133, 0.9336, 0.4452], ["Al", 0.5386, 0.6765, 0.0657], ["O", 0.558, 0.2972, 0.2677], ["Al", 0.3588, 0.0895, 0.1791], ["O", 0.1175, 0.9814, 0.8729], ["Al", 0.6706, 0.3603, 0.9521], ["Al", 0.5887, 0.7331, 0.7319], ["Al", 0.5572, 0.354, 0.7146], ["Al", 0.2262, 0.0421, 0.4329], ["Al", 0.366, 0.1808, 0.8198], ["Ti", 0.8806, 0.3799, 0.2595], ["Al", 0.5501, 0.3485, 0.4365], ["Al", 0.2749, 0.3328, 0.5213], ["O", 0.0888, 0.7441, 0.9013], ["Al", 0.738, 0.9188, 0.7043], ["Al", 0.2214, 0.2853, 0.0455], ["O", 0.258, 0.8525, 0.6946], ["Al", 0.9821, 0.1515, 0.318], ["O", 0.8003, 0.2532, 0.2399], ["O", 0.5571, 0.5078, 0.3892], ["Al", 0.8162, 0.9915, 0.3424], ["O", 0.9637, 0.5989, 0.0463], ["O", 0.1115, 0.1794, 0.0347], ["O", 0.9736, 0.6383, 0.466], ["O", 0.1003, 0.3058, 0.6799], ["Al", 0.133, 0.8359, 0.5987], ["Al", 0.9412, 0.6229, 0.6334], ["O", 0.5728, 0.6112, 0.2035], ["O", 0.2149, 0.7099, 0.5261], ["O", 0.146, 0.5885, 0.3053], ["O", 0.7975, 0.5269, 0.2007], ["Al", 0.1356, 0.026, 0.0232], ["Al", 0.9601, 0.7703, 0.8188], ["O", 0.0494, 0.9183, 0.0988], ["O", 0.3667, 0.4573, 0.2374], ["O", 0.4684, 0.764, 0.4694], ["O", 0.2635, 0.5798, 0.825], ["O", 0.1927, 0.4325, 0.4324], ["O", 0.8736, 0.1124, 0.4263], ["O", 0.0761, 0.539, 0.6327], ["Al", 0.241, 0.7019, 0.9302], ["Al", 0.8884, 0.9591, 0.0747], ["O", 0.8441, 0.2799, 0.5958], ["O", 0.0138, 0.305, 0.313], ["O", 0.1236, 0.9858, 0.5525], ["O", 0.4086, 0.3125, 0.4608], ["O", 0.7315, 0.9282, 0.0776], ["O", 0.275, 0.9992, 0.0843], ["Ti", 0.633, 0.806, 0.4408], ["O", 0.9946, 0.1139, 0.7026], ["Al", 0.0431, 0.4678, 0.0339], ["Al", 0.0523, 0.9125, 0.2671], ["Ti", 0.8939, 0.2343, 0.9952], ["O", 0.5165, 0.8326, 0.0608], ["Al", 0.9725, 0.0212, 0.8222], ["O", 0.2925, 0.4415, 0.6443], ["O", 0.7475, 0.699, 0.3693], ["Al", 0.767, 0.4075, 0.5468], ["O", 0.6944, 0.6853, 0.0271], ["O", 0.6542, 0.852, 0.8276], ["O", 0.7343, 0.0592, 0.6534], ["O", 0.2127, 0.1855, 0.5096], ["O", 0.9139, 0.0657, 0.9616], ["O", 0.3152, 0.3156, 0.9198], ["O", 0.4685, 0.4612, 0.7898], ["Ti", 0.3823, 0.8616, 0.3468], ["O", 0.4895, 0.0436, 0.111], ["Al", 0.769, 0.1508, 0.539], ["Al", 0.4073, 0.938, 0.0049], ["Al", 0.6687, 0.1935, 0.2935], ["Al", 0.268, 0.9559, 0.8113], ["O", 0.4393, 0.6958, 0.6832], ["O", 0.8807, 0.9058, 0.7748], ["O", 0.7854, 0.4432, 0.3958], ["Al", 0.7276, 0.8213, 0.9634], ["Al", 0.4159, 0.454, 0.9337], ["O", 0.0121, 0.7662, 0.6629], ["Al", 0.9098, 0.7279, 0.3536], ["O", 0.7708, 0.4801, 0.9526], ["O", 0.7387, 0.2369, 0.012], ["Al", 0.4528, 0.5764, 0.2943], ["O", 0.5257, 0.3796, 0.0264], ["O", 0.0875, 0.4422, 0.8902], ["O", 0.1673, 0.4147, 0.1216], ["Al", 0.7648, 0.5257, 0.7941], ["Al", 0.691, 0.5566, 0.3131], ["O", 0.8897, 0.815, 0.9794], ["Al", 0.3746, 0.5572, 0.7176], ["O", 0.3599, 0.6996, 0.277], ["O", 0.1974, 0.8482, 0.2964], ["Al", 0.8091, 0.5821, 0.0576], ["O", 0.6601, 0.2206, 0.447], ["O", 0.6398, 0.6099, 0.7914], ["Ti", 0.1507, 0.452, 0.7451], ["O", 0.9395, 0.366, 0.0924], ["Al", 0.2088, 0.7083, 0.2328], ["O", 0.9105, 0.0381, 0.2146], ["O", 0.3283, 0.9194, 0.4908], ["O", 0.187, 0.6915, 0.0819], ["Al", 0.0301, 0.7447, 0.0561], ["O", 0.8255, 0.5128, 0.6391], ["O", 0.3467, 0.0361, 0.3205], ["Al", 0.1393, 0.1268, 0.6361], ["Al", 0.2088, 0.4487, 0.274], ["O", 0.3903, 0.0393, 0.8848], ["O", 0.6847, 0.3701, 0.7978], ["O", 0.5414, 0.87, 0.2961], ["Al", 0.5998, 0.949, 0.1662], ["O", 0.2509, 0.1082, 0.7405], ["O", 0.3193, 0.8363, 0.9162], ["O", 0.9291, 0.8816, 0.375], ["O", 0.3362, 0.2409, 0.1481], ["O", 0.9898, 0.7513, 0.2179], ["Al", 0.3519, 0.7858, 0.5802]]}, "structure_after_r2scan": {"lattice_angstrom": [[11.167, -0.0, 0.011], [-0.0, 11.279, -0.164], [0.011, -0.164, 11.4]], "sites_fractional": [["O", 0.61, 0.3965, 0.5756], ["O", 0.1028, 0.0655, 0.3217], ["O", 0.413, 0.602, 0.9975], ["O", 0.4814, 0.2252, 0.7344], ["Al", 0.1273, 0.5796, 0.4709], ["O", 0.9103, 0.2782, 0.8558], ["Al", 0.946, 0.2589, 0.7087], ["O", 0.6651, 0.8049, 0.6149], ["Al", 0.4604, 0.347, 0.1657], ["O", 0.8875, 0.6384, 0.7904], ["O", 0.6852, 0.0446, 0.2633], ["O", 0.7071, 0.9433, 0.4525], ["Al", 0.5342, 0.677, 0.0697], ["O", 0.5704, 0.3025, 0.2609], ["Al", 0.3598, 0.0916, 0.1818], ["O", 0.1174, 0.9803, 0.874], ["Al", 0.6705, 0.3634, 0.948], ["Al", 0.5883, 0.7334, 0.73], ["Al", 0.5582, 0.3515, 0.7126], ["Al", 0.2224, 0.0416, 0.4299], ["Al", 0.368, 0.1794, 0.8189], ["Ti", 0.8846, 0.3817, 0.2579], ["Al", 0.551, 0.3507, 0.4321], ["Al", 0.2767, 0.3319, 0.5151], ["O", 0.0934, 0.7412, 0.9029], ["Al", 0.7358, 0.9222, 0.7089], ["Al", 0.2242, 0.2829, 0.0456], ["O", 0.2602, 0.8546, 0.6904], ["Al", 0.9739, 0.1583, 0.3154], ["O", 0.8205, 0.2385, 0.242], ["O", 0.556, 0.5107, 0.3902], ["Al", 0.815, 0.9878, 0.3481], ["O", 0.9646, 0.5996, 0.0489], ["O", 0.1115, 0.1781, 0.0372], ["O", 0.9722, 0.6379, 0.4666], ["O", 0.096, 0.3034, 0.6799], ["Al", 0.1323, 0.8368, 0.5965], ["Al", 0.9414, 0.6232, 0.6333], ["O", 0.5705, 0.6107, 0.2043], ["O", 0.2146, 0.7095, 0.5226], ["O", 0.1417, 0.5872, 0.3049], ["O", 0.7971, 0.5256, 0.2005], ["Al", 0.1355, 0.0242, 0.0246], ["Al", 0.964, 0.7701, 0.8212], ["O", 0.0506, 0.9157, 0.0968], ["O", 0.3678, 0.459, 0.2373], ["O", 0.4712, 0.7596, 0.4665], ["O", 0.2648, 0.5759, 0.8245], ["O", 0.196, 0.4339, 0.4298], ["O", 0.8735, 0.1132, 0.4284], ["O", 0.0771, 0.5372, 0.629], ["Al", 0.2487, 0.6991, 0.9351], ["Al", 0.8868, 0.955, 0.0744], ["O", 0.8404, 0.2783, 0.5978], ["O", 0.0197, 0.3137, 0.3123], ["O", 0.1231, 0.985, 0.5487], ["O", 0.408, 0.309, 0.4463], ["O", 0.7285, 0.9271, 0.0752], ["O", 0.276, 0.9996, 0.0857], ["Ti", 0.6333, 0.8091, 0.4429], ["O", 0.994, 0.1104, 0.7046], ["Al", 0.0442, 0.4682, 0.0313], ["Al", 0.0459, 0.9174, 0.2678], ["Ti", 0.8904, 0.2331, 0.9986], ["O", 0.512, 0.8327, 0.0651], ["Al", 0.972, 0.023, 0.825], ["O", 0.2944, 0.437, 0.6415], ["O", 0.7477, 0.7008, 0.3694], ["Al", 0.7661, 0.4049, 0.544], ["O", 0.6913, 0.6853, 0.0297], ["O", 0.6491, 0.8544, 0.8286], ["O", 0.7327, 0.0623, 0.6585], ["O", 0.2141, 0.185, 0.5114], ["O", 0.9121, 0.0644, 0.9665], ["O", 0.3158, 0.3137, 0.9198], ["O", 0.4694, 0.4595, 0.7909], ["Ti", 0.382, 0.8642, 0.346], ["O", 0.4923, 0.0464, 0.1131], ["Al", 0.764, 0.1469, 0.5397], ["Al", 0.4087, 0.9399, 0.0045], ["Al", 0.6766, 0.194, 0.2909], ["Al", 0.2694, 0.9548, 0.8113], ["O", 0.4391, 0.692, 0.6786], ["O", 0.8786, 0.9055, 0.7797], ["O", 0.7838, 0.4395, 0.3927], ["Al", 0.7242, 0.8179, 0.961], ["Al", 0.411, 0.4555, 0.9323], ["O", 0.0134, 0.7671, 0.665], ["Al", 0.912, 0.7279, 0.3559], ["O", 0.7733, 0.4821, 0.9504], ["O", 0.7331, 0.2418, 0.015], ["Al", 0.4505, 0.5808, 0.298], ["O", 0.5248, 0.3859, 0.0241], ["O", 0.0836, 0.4432, 0.8861], ["O", 0.1691, 0.4157, 0.1179], ["Al", 0.7664, 0.5268, 0.7928], ["Al", 0.6898, 0.5569, 0.3129], ["O", 0.8889, 0.8118, 0.9784], ["Al", 0.3764, 0.554, 0.7165], ["O", 0.3549, 0.7022, 0.2786], ["O", 0.1928, 0.854, 0.3017], ["Al", 0.8083, 0.5833, 0.0596], ["O", 0.6614, 0.2218, 0.4438], ["O", 0.6417, 0.6138, 0.792], ["Ti", 0.149, 0.4511, 0.7423], ["O", 0.9404, 0.3674, 0.0925], ["Al", 0.2, 0.7111, 0.2368], ["O", 0.9104, 0.0236, 0.2195], ["O", 0.3328, 0.9198, 0.4899], ["O", 0.1892, 0.6941, 0.0849], ["Al", 0.0331, 0.7454, 0.0549], ["O", 0.823, 0.5144, 0.6354], ["O", 0.3465, 0.0369, 0.3206], ["Al", 0.1399, 0.1271, 0.6361], ["Al", 0.2083, 0.4479, 0.2721], ["O", 0.3922, 0.0408, 0.8861], ["O", 0.6877, 0.3701, 0.7944], ["O", 0.5443, 0.8679, 0.2968], ["Al", 0.5989, 0.9473, 0.1678], ["O", 0.2507, 0.1061, 0.7412], ["O", 0.3222, 0.8363, 0.913], ["O", 0.9286, 0.8808, 0.3835], ["O", 0.3396, 0.2424, 0.148], ["O", 0.9916, 0.7534, 0.2197], ["Al", 0.3535, 0.7834, 0.5769]]}, "run_times": ["r²SCAN and HSE06 on the channel's crystal in our DFT code (8 atoms): 8 s on 16 vCPUs (Intel Xeon).", "melt and quench of the insulator on the channel with PET-MAD, 10 runs (292 atoms): 1,363 to 2,437 s each on 16 vCPUs (AMD EPYC).", "r²SCAN relaxation of the stack in our DFT code, 10 runs (388 atoms): 156 to 417 s each on 16 vCPUs (AMD EPYC, Intel Xeon).", "melt, quench and vibrations of the glass with PET-MAD, on its energy's gradient, 6 runs (125 atoms): 5,654 to 5,824 s each on 4 vCPUs (AMD EPYC).", "r²SCAN relaxation of the glass in our DFT code, 6 runs (125 atoms): 121 to 263 s each on 16 vCPUs (AMD EPYC, Intel Xeon).", "levels of the glass in our DFT code, once with HSE06 and twice with dielectric-dependent PBE0, 6 runs (125 atoms): 168 to 220 s each on 16 vCPUs (AMD EPYC)."]}